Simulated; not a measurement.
{"formula": "RhSbO4", "space_group": "I4_1md", "property": "relaxed structure and formation energy", "method": {"name": "r²SCAN", "program": "dft", "known_error": "On oxides and halides in our tests, it missed measured formation enthalpies by 0.07 eV per atom and volumes by 1% on average. Its competing phases and elements may have used any of our builds. Put on one zero, their energies agreed within 0.13 meV per atom in nine of ten, but about one magnetic run in fifty ended in another state."}, "notes": ["A learned potential took the relaxation's first steps, and DFT finished it. No distortion of lower symmetry was looked for, except any that an order of spins or orbitals brings, so the crystal may be unstable against one.", "The values with spin–orbit coupling rest on a further run, with no atom moved. All the others leave it out.", "The hull is built from a list of measured and predicted phases of these elements, in the same method. Most of those were relaxed by a learned potential and then loosely by DFT, which in a few left the potential's cell as it was.", "In our tests the cohesive energies of 22 transition metals missed by 0.4 eV per atom on average, and a compound carries its elements' errors in proportion.", "A label such as O1 counts that element's sites, in the structure's order.", "The formation energy is relative to fcc Rh, rhombohedral Sb and O₂ molecules.", "The relaxed crystal is itself among the listed phases, one from the Materials Project."], "caution": "Some of these results are doubtful; see the notes after them.", "structure": {"cell": {"a": 6.553, "c": 6.245}, "sites": [["Rh", "4a", 0, 0, 0], ["Sb", "4a", 0, 0, 0.4926], ["O", "8b", 0, 0.192, 0.7406], ["O", "8b", 0, 0.1924, 0.2511]], "relaxed_in": "r²SCAN", "before_relaxation": {"source": "a calculated one from the Materials Project", "space_group": "I4_1md", "cell": {"a": 6.55, "c": 6.25}, "sites": [["Rh", "4a", 0, 0, 0], ["Sb", "4a", 0, 0, 0.4928], ["O", "8b", 0, 0.192, 0.7407], ["O", "8b", 0, 0.1925, 0.2511]]}}, "values": {"formation_energy_eV_per_atom": -1.304, "energy_above_hull_meV_per_atom": 0, "cohesive_energy_eV_per_atom": 4.53, "band_gap_eV": 0.74, "gap_is_direct": false, "least_direct_gap_eV": 0.88, "density_g_per_cm3": 7.15, "volume_Å3_per_atom": 11.17, "magnetic_order": "none", "formation_energy_with_spin_orbit_eV_per_atom": -1.3, "band_gap_with_spin_orbit_eV": 0.74, "least_direct_gap_with_spin_orbit_eV": 0.88, "dimensions_of_bonding": 3, "is_polar": true, "nearest_neighbours_Å": {"Sb–O": 1.97, "Rh–O": 2.01}, "neighbours": {"Rh": "6 O (2 at 2.01, 2 at 2.02 and 2 at 2.05 Å) [RhO₆ octahedron, angles 76 to 103°]", "Sb": "6 O (2 at 1.97, 2 at 2.00 and 2 at 2.02 Å) [SbO₆ octahedron, angles 78 to 101°]", "O1": "2 Sb at 2.00 and 2.02 Å and 1 Rh at 2.05 Å", "O2": "1 Sb at 1.97 Å and 2 Rh at 2.01 and 2.02 Å"}, "shortest_distances_of_other_pairs_Å": {"Rh–Sb": 3.08, "Rh–Rh": 3.63, "Sb–Sb": 3.63}, "lowest_mixture_of_other_formulas": [{"formula": "Rh2SbO6", "space_group": "P4_2/mnm", "share_of_atoms": 0.75, "formation_energy_eV_per_atom": -1.182, "structure_is_from": "Alexandria"}, {"formula": "SbO2", "space_group": "C2/c", "share_of_atoms": 0.25, "formation_energy_eV_per_atom": -1.499, "structure_is_from": "the Materials Project"}], "energy_above_that_mixture_meV_per_atom": -43}, "notes_on_the_results": {"notes": ["Through its 6 O, Rh shares edges with 2 Sb, and corners with 4 Rh (Rh–O–Rh 129°) and 4 Sb. Through its 6 O, Sb shares edges with 2 Rh, and corners with 4 Rh and 4 Sb (Sb–O–Sb 129°).", "An estimate puts this formula's other structure higher. It rests on a stored DFT result in the DFT code's r²SCAN+D4, shifted by a fit to the scale of the DFT code's r²SCAN. Only the shift depends on a structure that a learned potential relaxed. The nearest is in space group Cmmm, and is estimated to lie about 35 meV per atom higher.", "No moments survive from a start with parallel spins.", "The band gap is indirect, from a point near k = (0, 0, 0.6) to Γ. The least direct gap lies at Γ. Here k is in the reciprocal axes of the conventional cell.", "In our tests on compounds of Rh, Ir, Pd, Pt or Au with oxygen or a halogen, so narrow a gap in r²SCAN was typically 45 to 65% narrower than HSE06's, which may itself be too wide."]}, "run_times": {"relaxation_and_ground_state": ["r²SCAN single point, 3 runs (12 atoms): from 7 s (5×5×5 k-mesh) to 11 s (256 k-points) on 4 vCPUs (AMD EPYC), summing to 27 s.", "r²SCAN relaxation (12 atoms, 192 k-points, 6 steps): 15 s on 4 vCPUs (AMD EPYC).", "r²SCAN single point with band energies, 2 runs (12 atoms, 192 k-points): 10 s (bands at 9 k-points) and 22 s (bands at 84 k-points) on 4 vCPUs (AMD EPYC).", "r²SCAN+SOC single point with band energies (12 atoms, 5×5×5 k-mesh, bands at 10 k-points): 9 s on 16 vCPUs (AMD EPYC).", "Together these used 7.3 vCPU-minutes."]}}